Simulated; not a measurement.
{"formula": "Sc3Ni4Zn4", "space_group": "Immm", "property": "electric field gradients and quadrupole couplings", "method": {"name": "r²SCAN", "program": "our DFT code", "known_error": "In our tests on 74 crystals, 83 quadrupole couplings of various elements lay typically 10% from the measured ones, and within 25% four times in five, though small ones can be far off."}, "notes": ["The gradients are for atoms at rest. Vzz is the tensor's principal value of largest size. A coupling is the size of eQVzz/h, for the isotope's tabulated quadrupole moment Q (Stone, IAEA, INDC(NDS)-0833, 2021). A site's number counts its element's sites in the structure's order."], "caution": "Some of these results are doubtful; see the notes after them.", "structure": {"cell": {"a": 3.767, "b": 6.881, "c": 12.804}, "sites": [["Sc", "2a", 0, 0, 0], ["Sc", "4j", 0.5, 0, 0.3764], ["Ni", "4h", 0, 0.1716, 0.5], ["Ni", "4i", 0, 0, 0.226], ["Zn", "8l", 0, 0.3077, 0.3294]], "relaxed_in": "r²SCAN", "starting_structure": "a calculated one from the Alexandria database"}, "values": {"sites": {"Sc1": {"Vzz_1e21_V_per_m2": 1.43, "asymmetry": 0.97, "isotope": "45Sc", "quadrupole_coupling_size_MHz": 7.61, "highest_NQR_line_MHz": 1.46}, "Sc2": {"Vzz_1e21_V_per_m2": 3.48, "asymmetry": 0.68, "Vzz_axis": "along b", "isotope": "45Sc", "quadrupole_coupling_size_MHz": 18.5, "highest_NQR_line_MHz": 3.77}, "Ni1": {"Vzz_1e21_V_per_m2": 4.11, "asymmetry": 0.51, "isotope": "61Ni", "quadrupole_coupling_size_MHz": 16.1, "highest_NQR_line_MHz": 8.39}, "Ni2": {"Vzz_1e21_V_per_m2": 2.48, "asymmetry": 0.41, "isotope": "61Ni", "quadrupole_coupling_size_MHz": 9.71, "highest_NQR_line_MHz": 4.99}, "Zn": {"Vzz_1e21_V_per_m2": -3.68, "asymmetry": 0.17, "isotope": "67Zn", "quadrupole_coupling_size_MHz": 10.8, "highest_NQR_line_MHz": 3.24}}}, "ground_state": {"method": "r²SCAN", "program": "our DFT code", "energy_above_hull_meV_per_atom": 91, "magnetic_order": "none"}, "notes_on_the_results": {"notes": ["The gradient at Ni1 and Ni2 is less sure than the known error says. In our repeats of gradients over 0.3 × 10²¹ V/m² that passed our other checks, our DFT code's and VASP's sizes differed by over a quarter at 17 of 48 sites of Ni and 12 of 44 of Ir, against 4% of all others.", "At Ni1, Ni2 and Zn, a coarser mesh of k-points may change the gradient by up to a quarter, or by 0.04 × 10²¹ V/m² where it is small.", "Where the asymmetry is near 1, Vzz's sign and axis say little."]}, "run_times": {"this_property": ["Our DFT code, r²SCAN single point with electric field gradients (11 atoms, 1,280 k-points): 40 s on 16 vCPUs (Intel Xeon).", "Our DFT code, r²SCAN single point with electric field gradients (11 atoms, 540 k-points): 62 s on 4 vCPUs (Intel Xeon).", "Together these used 15 vCPU-minutes."]}}